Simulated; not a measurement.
{"formula": "BiGaO3", "space_group": "R3c", "property": "lattice thermal conductivity", "of": {"temperature_K": 600}, "method": {"name": "the phonons' Boltzmann equation with three-phonon, four-phonon and isotope scattering, and wave-like tunnelling between branches, on forces from r²SCAN", "program": "The DFT code, phono3py 4.13 and FourPhonon 1.3, with our own scripts for the force constants", "known_error": "In our tests near 300 K, some in PBEsol, crystals that were too anharmonic for this method or had imaginary modes came out at 0.3 to 4 times the measured value."}, "notes": ["The crystal is taken as perfectly ordered, and any mixing of its elements on one kind of site, as in a solid solution, would usually lower the conductivity, and greatly if their masses differ widely.", "Wavevectors q are in the reciprocal axes of the conventional cell.", "The vibrations are calculated without spin–orbit coupling, which can shift them with such heavy atoms.", "The remaining notes are on the crystal's structure and ground state.", "With spin–orbit coupling a gap in r²SCAN is usually too narrow, so it needn't be nearer the real one than the gap without."], "caution": "Some of these results are doubtful; see the notes after them.", "structure": {"cell": {"a": 5.528, "c": 13.744}, "sites": [["Bi", "6a", 0, 0, 0], ["Ga", "6a", 0, 0, 0.2228], ["O", "18b", 0.1174, 0.3508, 0.2878]], "relaxed_in": "r²SCAN", "starting_structure": "a calculated one from the Materials Project"}, "values": {"conductivity_W_per_m_K": null}, "ground_state": {"method": "r²SCAN", "program": "dft", "energy_above_hull_meV_per_atom": 51, "magnetic_order": "none"}, "notes_on_the_results": {"notes": ["The conductivity isn't settled, since at 600 K the calculated widths of its phonons are on average 10.2% of their frequencies, and we trust this perturbation theory only up to 8%. The fitted force constants give no imaginary phonon.", "The solution itself came to 2.25 W/(m K), as a mean over directions. That and the figures below may be far off, and count as no values. In our tests, crystals that were too anharmonic mostly came out at 0.4 to 0.9 times their measured conductivities, but CuI at 4 times. The force constants were fitted to the forces in 142 randomly displaced supercells, with Born charges found by perturbation theory with r²SCAN.", "By direction, the solution came to 2.18 W/(m K) in the plane of a and b, and 2.40 along c.", "The heat capacity is 3.23 MJ/(m³ K). In displacements as large as classical thermal motion's, the cubic forces are 21% of the harmonic ones. The strongest bonds set that figure, which says little of a loosely held atom. Over all the modes, most of which carry little heat, the phonons' widths are on average 10.2% of their frequencies. Four-phonon collisions make 23% of the scattering of those that carry the heat.", "Half of the heat is carried by phonons below 46 cm⁻¹, and nine tenths below 230, in a spectrum that reaches 688. Half is carried by free paths of over 18 nm, in modes that hold 0.39% of the heat capacity. Half is carried by phonons that are faster than 2.5 km/s, and half by those that live longer than 6.1 ps. These medians follow whichever modes still carry the heat, so more scattering can raise them.", "By frequency, in steps of 50 cm⁻¹ from zero, the shares of the heat are 58, 24, 2, 4, 3, 2, 1, 1 and 1%, with 5% above 450. By branch, counted from the lowest at each wavevector, the first 6 carry 18, 28, 30, 1, 4 and 2%, and the other 24 together 16%.", "These are the 8 modes with the largest shares of the heat on this mesh of 1,215 wavevectors, each with its number of equivalent wavevectors, its frequency, speed and lifetime, and their joint share: branch 3 at q = (0, 0, 1/5), ×2, 25 cm⁻¹, 5.0 km/s, 67 ps, 7.6%; branch 3 at q = (1/9, 0, 0), ×6, 40 cm⁻¹, 5.0 km/s, 10 ps, 5.8%; branch 2 at q = (0, 1/9, 1/5), ×6, 28 cm⁻¹, 2.9 km/s, 25 ps, 3.9%; branch 2 at q = (1/9, 0, 0), ×6, 20 cm⁻¹, 2.8 km/s, 21 ps, 3.8%; branch 3 at q = (1/9, 0, 1/5), ×6, 48 cm⁻¹, 4.9 km/s, 7.7 ps, 3.4%; branch 1 at q = (0, 1/9, 1/5), ×6, 27 cm⁻¹, 2.7 km/s, 24 ps, 3.3%; branch 2 at q = (1/9, 0, 1/5), ×6, 25 cm⁻¹, 2.9 km/s, 21 ps, 3.2%; branch 3 at q = (0, 1/9, 1/5), ×6, 43 cm⁻¹, 4.5 km/s, 7.5 ps, 2.9%. The modes nearest Γ also stand for the longer waves that the mesh misses, so their shares, and those of the lowest frequencies, depend on the mesh. The four-phonon rates are sampled at random, so the lifetime and share of a mode that is scattered mostly that way can be far off.", "It would be 21% higher without four-phonon scattering, the same with one isotope of each element, and the same by relaxation times, which treat every collision as resisting the flow. Tunnelling between modes gives 34% of it, or 0.77 W/(m K), which is left out of the shares of the heat above. Our own correction for the longest sound waves, which phono3py's mesh samples poorly, gives 9% of the conductivity. In grains of 100 nm, whose walls scatter every phonon, it is 1.90 W/(m K), or 84% as much. That includes 0.76 W/(m K) of tunnelling, which was calculated again with the walls' scattering added to the modes' widths. Of the heat in those grains, tunnelling aside, half is carried below 52 cm⁻¹ and nine tenths below 296, and the lowest three branches carry 69%. Tunnelling isn't calculated again for the mean values without four-phonon scattering and with one isotope of each element, but is held at 0.77 W/(m K).", "By the fitted force constants, the lowest optical mode at Γ is 83 cm⁻¹, moving the atoms mostly perpendicular to c, with 89% of its kinetic energy on Bi; and the lowest mode of the waves that double the cell, at q = (0, 1/2, 1), is 52 cm⁻¹, moving the atoms mostly perpendicular to c, with 74% of its kinetic energy on Bi, 14% on Ga and 12% on O. A mode can be low because its atoms are heavy, so these shares needn't show which atom is held most loosely.", "At 600 K its phonons are strongly damped. Heat then also shifts their frequencies, which is left out, and can change the value by a third or more.", "A separate calculation of its harmonic spectrum, by frozen waves, found no imaginary mode at its own wavevectors.", "The remaining notes are on the crystal's structure and ground state.", "Another structure of this formula, a measured one (COD 4002370) in space group Pcca, lies 35 meV per atom below the crystal.", "Without spin–orbit coupling, a wide gap in r²SCAN of an oxide of Bi is typically within about 10% of the measured edge of absorption."]}, "run_times": {"this_property": ["Drawing of randomly displaced supercells: 2 s on 4 vCPUs (AMD EPYC).", "r²SCAN single point, 144 runs: from 11 s (30 atoms, 9 k-points) to 33 s (50 atoms, 9 k-points) on 4 vCPUs (AMD EPYC), summing to 49 min.", "r²SCAN single point, 2 runs (50 atoms, 12 k-points): 13 to 14 s each on 16 vCPUs (AMD EPYC).", "r²SCAN DFPT permittivity and Born charges with their ground state (10 atoms, 4×4×4 k-mesh, further k-points of its own for the field's response): 18 s on 4 vCPUs (AMD EPYC).", "phono3py and FourPhonon, phonon Boltzmann transport with three-phonon scattering and randomly sampled four-phonon processes, after a fit of force constants to given forces (10 atoms, 1,215 three-phonon q-points): 3.0 min on 16 vCPUs (AMD EPYC).", "Together these used 4.2 vCPU-hours."]}}